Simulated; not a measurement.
{"formula": "Ca2UPuN4", "space_group": "P2/m", "property": "plasma frequency and Fermi velocity", "method": {"name": "r²SCAN", "program": "The DFT code and BoltzTraP2 26.3.1", "known_error": "In our tests on 28 metals, its plasma frequencies missed the measured ones by 13% in the median and were mostly too high, most of all in the magnets Fe and FeSn, at 1.7 and 2.6 times the measured."}, "notes": ["BoltzTraP2 interpolated the bands from 1190 irreducible k-points. The sums over the Fermi surface are at 300 K, without spin–orbit coupling. The plasma frequency is Drude's, unscreened. All electrons are taken to have one mean free path λ, which isn't calculated. Correlations that make electrons heavier are left out.", "In reality an actinide's 5f bands are much changed by spin–orbit coupling and by correlation, which are left out, so these figures are only a rough guide wherever those bands reach the Fermi level.", "These are the figures of the magnetic order that is given, and can change much with that order.", "The remaining notes are on the crystal's structure and ground state.", "A partly filled 5f shell has several states in r²SCAN, and a calculation can end in one that is up to 0.1 eV per atom above the lowest, with another gap and another ranking of the magnetic orders. In our tests, r²SCAN's volumes for metals with moments on uranium, plutonium or americium ran from 6% too small to 15% too large. In our tests against measurement, r²SCAN bound U₂N₃ too strongly, by 0.12 to 0.15 eV per atom, though it had UN's formation energy right.", "The ground state's moments on uranium and plutonium are the spins alone, without the orbital moments that spin–orbit coupling brings. The real moments on uranium and plutonium, and their order, may be quite different, and in many such metals they vanish.", "r²SCAN can give a metal moments that are too large, or that the real one lacks, and can choose the wrong order."], "caution": "Some of these results are doubtful; see the notes after them.", "structure": {"cell": {"a": 6.011, "b": 3.525, "c": 6.09, "beta": 109.23}, "sites": [["Ca", "1a", 0, 0, 0], ["Ca", "1f", 0, 0.5, 0.5], ["U", "1e", 0.5, 0.5, 0], ["Pu", "1g", 0.5, 0, 0.5], ["N", "2m", 0.2821, 0, 0.7712], ["N", "2n", 0.2825, 0.5, 0.2389]], "relaxed_in": "r²SCAN", "starting_structure": "a calculated one from the Alexandria database"}, "values": {"plasma_frequency_eV": 0.91, "rms_fermi_velocity_1e5_m_per_s": 1.6, "resistivity_times_mean_free_path_1e-16_ohm_m2": 108, "lowest_plasma_frequency_eV": 0.85, "highest_plasma_frequency_eV": 0.95, "resistivity_times_mean_free_path_along_best_axis_1e-16_ohm_m2": 77.9, "resistivity_times_mean_free_path_along_worst_axis_1e-16_ohm_m2": 143, "spin_polarisation_of_current_percent": 100}, "ground_state": {"method": "r²SCAN", "program": "dft", "energy_above_hull_meV_per_atom": 29, "magnetic_order": "ferromagnetic", "kind_of_order_is_decided_in_this_method": false}, "notes_on_the_results": {"notes": ["The plasma frequency is 0.95 eV at 5° from the normal to the bc plane, 0.94 along b and 0.85 at 5° from c, with a root mean square of 0.91.", "The resistivity times λ is 77.9 × 10⁻¹⁶ Ω m² along b, 128 at 15° from a and 143 at 15° from the normal to the ab plane, with a harmonic mean of 108.", "The mean plasma frequency is 0.91 eV for the majority spin and 0.01 eV for the minority spin, which add in squares. In these sums the two spins have 0.19 and 0.00 states per eV and atom. With one relaxation time, the current's spin polarisation is 100%, in favour of the majority spin.", "In this method it has few carriers, whose number rests on a slight overlap of the bands, so these figures are only rough.", "The remaining notes are on the crystal's structure and ground state.", "The magnetic order is undecided, since the states that were compared may fill their orbitals differently.", "DFT can miss strong correlation in the 5f bands of uranium and plutonium, so the real states at the Fermi level may be quite different.", "The ground state's bands, in r²SCAN, touch or overlap only slightly, and that functional can close a real gap.", "Spin–orbit coupling takes the ground state's density of states at the Fermi level from 0.19 to 0.35 per eV per atom."]}, "run_times": {"this_property": ["r²SCAN single point with band energies, 6 runs (8 atoms, 686 k-points, spin-polarised): from 74 s to 2.3 min (both of those: bands at 320 k-points) on 16 vCPUs, summing to 9.7 min.", "BoltzTraP2, band interpolation and Boltzmann transport, 3 runs (8 atoms, 8 bands): from 3 s (180 irreducible k-points) to 7 s (1,190 irreducible k-points) on 4 vCPUs (AMD EPYC), summing to 13 s.", "Together these used 2.6 vCPU-hours."]}}